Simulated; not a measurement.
{"formula": "Na2ZnAsH", "space_group": "P2_1/m", "property": "spin–orbit splittings at the band edges", "method": {"name": "r²SCAN with spin–orbit coupling", "program": "dft", "known_error": "In our tests on 11 semiconductors with no atom heavier than tellurium, r²SCAN's split-off energies were typically 5% under the measured ones (in Carrier and Wei, arXiv:cond-mat/0403409), while its gaps are usually too narrow, and its spin splittings have had only one test against measurement (Sakano et al., arXiv:1205.3005)."}, "notes": ["The bands, and so the gap, were made self-consistent with spin–orbit coupling, with no atom moved.", "The crystal has an inversion, which with time reversal keeps every level twofold, so no band's spins are split.", "Coordinates of k are in the reciprocal axes of the conventional cell.", "The remaining notes are on the crystal's structure and ground state.", "The gap in r²SCAN is typically 20 to 30% too narrow, by our tests."], "structure": {"cell": {"a": 6.328, "b": 4.128, "c": 7.265, "beta": 107.87}, "sites": [["Na", "2e", 0.1181, 0.25, 0.3796], ["Na", "2e", 0.2593, 0.25, 0.9527], ["Zn", "2e", 0.5801, 0.25, 0.6736], ["As", "2e", 0.638, 0.25, 0.3198], ["H", "2e", 0.8445, 0.25, 0.829]], "relaxed_in": "r²SCAN", "starting_structure": "a calculated one from the Alexandria database"}, "values": {"r²SCAN_gap_without_the_coupling_eV": 1.65, "r²SCAN_gap_with_the_coupling_eV": 1.63, "valence_top_at": "Γ", "conduction_bottom_at": "near k = (0.41, 0, 0.19)", "valence_spin_splitting_meV": 0, "valence_spin_splitting_coefficient_α_eV_Å": 0, "conduction_spin_splitting_meV": 0, "conduction_spin_splitting_coefficient_α_eV_Å": 0}, "ground_state": {"method": "r²SCAN", "program": "dft", "energy_above_hull_meV_per_atom": 0, "magnetic_order": "none"}, "notes_on_the_results": {"notes": ["Without the coupling, neither edge is a threefold level that lies clear of the other bands, so no split-off energy is given."]}, "run_times": {"this_property": ["r²SCAN+SOC single point with band energies (10 atoms, 54 k-points, with a search for the band edges over many further k-points): 5 s on 16 vCPUs (AMD EPYC)."]}}